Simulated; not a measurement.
{"formula": "HfNiSn", "space_group": "F-43m", "property": "point defect", "of": {"defect": "C on Sn's site"}, "method": {"name": "r²SCAN supercell at one k-point, searched from several starting structures in PBEsol, corrected for its size, and set against HSE06's band edges", "program": "VASP 6.6.1, with our DFT code for the band edges and the permittivity, and pydefect 0.10.1 for the correction"}, "notes": ["The remaining notes are on the crystal's structure and ground state.", "In an intermetallic compound, boride, carbide or silicide of a transition metal, the gap in r²SCAN can be too wide as well as too narrow."], "caution": "Some of these results are doubtful; see the notes after them.", "values": {"host_band_gap_eV": 0.46, "stable_charges": [0], "transition_levels": [], "formation_energy_with_fermi_level_at_valence_band_top_eV": {"+2": 5.65, "+1": 5.35, "0": 5.16}, "formation_energy_with_fermi_level_in_mid_gap_eV": 5.16, "growth_for_these_energies": {"favours_the_defect": "most", "chemical_potentials_from_elements_at_0_K_eV": {"C": -0.6, "Sn": -0.33}, "in_equilibrium_with": ["solid HfC from the Materials Project", "solid HfNi₃ from the Materials Project", "solid Ni₆Sn₅ from our own calculations"]}}, "structure": {"cell": {"a": 6.077}, "sites": [["Hf", "4a", 0, 0, 0], ["Ni", "4c", 0.25, 0.25, 0.25], ["Sn", "4b", 0.5, 0.5, 0.5]], "relaxed_in": "r²SCAN", "starting_structure": "a calculated one from the Materials Project"}, "ground_state": {"method": "r²SCAN", "program": "our DFT code", "energy_above_hull_meV_per_atom": 0, "magnetic_order": "none"}, "notes_on_the_results": {"notes": ["Charges from +2 to −2 were calculated, in a supercell of 48 atoms whose images lie 10.5 Å apart. There, at one mean-value k-point, away from Γ, VASP relaxed 18 defect structures with PBEsol, and then, with r²SCAN, the best at each charge that the defect held. A relaxation stops, often at its first step in the second functional, once it is predicted to gain under 4 meV more in the first or 8 meV in the second, and that gain is counted. One that runs out of steps may have up to 50 meV left. The size correction (after Kumagai and Oba) uses a static permittivity of 23.", "Aligned by the mean electrostatic potential, HSE06's valence-band top lies 0.07 eV below r²SCAN's, and its conduction-band bottom 0.08 eV below r²SCAN's, whose gap is 0.47 eV with the supercell's settings. These values leave out spin–orbit coupling, which narrows the ground state's gap by 0.07 eV. Unless it is said below, a deep level stays put while those edges move, so its depth changes by that edge's shift.", "The defect is neutral at every Fermi level, with no level in the gap. No positive state was found to be stable in the gap (though the crossing (+1/0) lies only 0.19 eV inside the valence band).", "At a charge of 0, it has 3 Ni at 2.36 to 2.41 Å and 3 Hf at 2.56 to 2.62 Å, where Sn had 4 Ni at 2.63 Å and 6 Hf at 3.04 Å (of which 3 Hf are now 3.27 to 3.32 Å away and 1 Ni is now 3.20 Å away), and lies 0.6 Å off the site.", "At a charge of +2 it or the atoms near it can rearrange, but the best such structure that was found misses being stable by 0.49 eV where it comes nearest: it has 3 Ni at 2.11 to 2.37 Å and 3 Hf at 2.51 to 2.59 Å, where Sn had 4 Ni at 2.63 Å and 6 Hf at 3.04 Å (of which 3 Hf are now 3.54 to 3.62 Å away and 1 Ni is now 3.49 Å away), and lies 0.8 Å off the site.", "At a charge of +1, where it isn't stable, the last carriers may be the band's own, which only so small a cell holds near the defect. An electron that might trap itself beside it wasn't sought. Only the nearest neighbours are listed, so longer bonds may be left out.", "The remaining notes are on the crystal's structure and ground state.", "Learned potentials relaxed some other structures of this formula and put them higher, and DFT didn't calculate them, so one may still be lower."], "on_the_method": {"known_error": "This sort of defect wasn't checked systematically, but donors' levels deeper than 0.1 eV were 0.4 eV from measured ones on average, and anion vacancies' 0.6 eV; formation energies were 0.5 eV off for Schottky and Frenkel pairs, nearly all in halides, and a like calculation of neutral oxygen vacancies was 0.8 eV off."}}, "run_times": {"this_property": ["Our DFT code, r²SCAN single point (3 atoms, 6×6×6 k-mesh): 5 s on 4 vCPUs (AMD EPYC).", "Our DFT code, HSE06 single point with band energies (3 atoms, 7×7×7 k-mesh, bands at 2 k-points): 20 s on 16 vCPUs (AMD EPYC).", "Our DFT code, r²SCAN single point with band energies (3 atoms, 7×7×7 k-mesh, bands at 4 k-points): 5 s on 4 vCPUs (AMD EPYC).", "Our DFT code, r²SCAN DFPT Γ-point phonons, permittivity and Born charges with their ground state (3 atoms, 7×7×7 k-mesh, further k-points of its own for the field's response): 38 s on 4 vCPUs (Intel Xeon Platinum 8259CL).", "pydefect, finite-size charge corrections, 17 runs: 1 to 2 s each on 4 vCPUs (AMD EPYC), summing to 33 s.", "Its runs, timed or not, include those on the perfect crystal, and any on an element, but not those behind its hull of competing phases."]}}